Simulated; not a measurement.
{"formula": "CoP3O9", "space_group": "Pccn", "property": "band gap", "method": {"name": "HSE06, without phonons or spin–orbit coupling", "program": "dft", "known_error": "In our tests on 44 magnetic insulators of 3d metals, HSE06 missed the measured gap, mostly an edge of absorption, by 0.7 eV on average, and was usually too wide."}, "notes": ["Excitations within a partly filled d shell can absorb light far below this gap.", "Coordinates of k are in the reciprocal axes of the conventional cell.", "The remaining notes are on the crystal's structure and ground state.", "r²SCAN+U can choose the wrong magnetic order, or give one to a crystal that really has none."], "values": {"band_gap_eV": 3.28, "gap_type": "direct", "valence_top_at": "zone-boundary point k = (0.5, 0, 0)", "conduction_bottom_at": "zone-boundary point k = (0.5, 0, 0)", "least_direct_gap_eV": 3.28, "sizes_of_the_largest_moments_within_atomic_spheres_μB": {"Co": 3.16}}, "structure": {"cell": {"a": 6.311, "b": 10.652, "c": 9.693}, "sites": [["Co", "4a", 0, 0, 0], ["P", "4c", 0.25, 0.25, 0.0727], ["P", "8e", 0.1393, 0.6321, 0.7941], ["O", "4d", 0.25, 0.75, 0.2207], ["O", "8e", 0.0892, 0.1911, 0.6767], ["O", "8e", 0.1116, 0.5298, 0.6914], ["O", "8e", 0.1532, 0.1506, 0.9842], ["O", "8e", 0.2468, 0.6006, 0.9264]], "relaxed_in": "r²SCAN+U (U = 2.3 eV on Co)", "starting_structure": "a calculated one from the Materials Project"}, "ground_state": {"method": "r²SCAN+U", "program": "dft", "energy_above_hull_meV_per_atom": 0, "band_gap_eV": 1.91, "magnetic_order": "antiferromagnetic", "kind_of_order_is_decided_in_this_method": false}, "run_times": {"this_property": ["HSE06 single point with band energies (52 atoms, 18 k-points, bands at 8 k-points, spin-polarised): 3.0 min on 32 vCPUs (Intel Xeon)."]}}